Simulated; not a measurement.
{"formula": "Ba2Au3GaSb4", "space_group": "P-4m2", "property": "orbital make-up of the electronic states", "method": {"name": "r²SCAN+rVV10, with Löwdin's projections of the states", "program": "our DFT code", "known_error": "In our tests on 61 crystals, our DFT code and VASP agreed within 0.05 eV on a centre and 1 point on a share nine times in ten, but another choice of orbitals often changes a share by 10 to 60% of itself, and typically moves a centre by 0.1 eV, or by 0.3 for an early metal's d and 0.7 for a metal's p."}, "notes": ["Our DFT code projects the states on free atoms' orbitals, made orthogonal by Löwdin's method, and our own script averages over energy, so counts and shares are approximate.", "A shell's centre is the mean energy of the middle 80% of its filled states, over all its element's atoms, and its marks are the means around their 10% and 90% points. Its count includes its share of the bonds, so a formally empty shell has one too.", "Energies are from the Fermi level, and states are counted down to −12 eV, or −17 for Ba 5p, Ga 4s, Ga 4p, Sb 5s and Sb 5p. A shell may have gaps between its marks, so its centre is a mean and needn't be a level. Weight in a distant band can pull a mark far out, and the centre too.", "Densities of states are of both spins, and are converged to about 5%, except beside narrow peaks and in dips. Those at the Fermi level are averaged over about 0.1 eV, so beside a steep edge they take in its tail.", "The rest of the states lies in shells that aren't named, such as most elements' outer s, or in no orbital, as between the atoms. Most metals' empty p shells aren't projected on, so their neighbours' counts and shares take in part of that weight.", "The empty d shell of Ba is projected on for the shares, and not for the counts.", "The d shell of Ba is wide enough to take in part of the neighbours' states, so its weight at the Fermi level can be too high.", "These states are calculated without spin–orbit coupling, which would split Au 5d, Ba 5p and Sb 5p."], "values": {"filled_shells": {"Ba 5p": {"electrons_per_atom": 6.0, "centre_eV": -14.15, "lower_mark_eV": -14.3, "upper_mark_eV": -13.7}, "Au 5d": {"electrons_per_atom": 9.7, "centre_eV": -5.01, "lower_mark_eV": -6.0, "upper_mark_eV": -3.4}, "Ga 4s": {"electrons_per_atom": 1.5, "centre_eV": -5.93, "lower_mark_eV": -10.5, "upper_mark_eV": -1.2}, "Ga 4p": {"electrons_per_atom": 2.1, "centre_eV": null, "lower_mark_eV": null, "upper_mark_eV": -0.9}, "Sb 5s": {"electrons_per_atom": 1.7, "centre_eV": -9.62, "lower_mark_eV": -11.2, "upper_mark_eV": -3.4}, "Sb 5p": {"electrons_per_atom": 3.8, "centre_eV": -3.35, "lower_mark_eV": -6.6, "upper_mark_eV": -0.7}}, "states_at_the_fermi_level_per_eV_per_atom": 0.27, "mean_states_per_eV_per_atom_in_ranges_from_the_fermi_level": {"−1.5 to 0 eV": 0.4, "−0.3 to 0 eV": 0.34, "0 to 0.3 eV": 0.24, "0 to 1.5 eV": 0.33}, "shares_at_the_fermi_level_percent": {"Sb 5p": 53, "Ba 5d": 12, "Au 5d": 11, "Ga 4p": 6, "Sb 5s": 5, "Ga 4s": 4, "the rest": 9}, "states_at_the_fermi_level_per_eV_per_atom_of_its_element": {"Ba 5d": 0.16, "Au 5d": 0.1, "Ga 4s": 0.12, "Ga 4p": 0.15, "Sb 5s": 0.034, "Sb 5p": 0.36}}, "structure": {"cell": {"a": 4.964, "c": 10.823}, "sites": [["Ba", "2g", 0, 0.5, 0.2462], ["Au", "1a", 0, 0, 0], ["Au", "2g", 0, 0.5, 0.6245], ["Ga", "1b", 0.5, 0.5, 0], ["Sb", "1c", 0.5, 0.5, 0.5], ["Sb", "1d", 0, 0, 0.5], ["Sb", "2g", 0, 0.5, 0.8752]], "relaxed_in": "r²SCAN+rVV10", "starting_structure": "a calculated one from the Alexandria database"}, "ground_state": {"method": "r²SCAN+rVV10", "program": "our DFT code", "energy_above_hull_meV_per_atom": 53, "magnetic_order": "none"}, "notes_on_the_results": {"notes": ["Part of Ga 4p lies far down, among the s bands, which pull its lower mark down to −10.7 eV, and can pull its centre too, which comes out at −4.41 eV, so neither is given as a value.", "Within 1.5 eV of the Fermi level the density of states, per eV and atom and averaged over about 0.1 eV, is highest (0.68) at the upper end of that range. Within 1.5 eV of the Fermi level it is lowest (0.20) at +0.50 eV."]}, "run_times": {"this_property": ["Our DFT code, r²SCAN+rVV10 single point with density of states, 2 runs (10 atoms, 196 k-points, 1,014-point k-mesh for the density of states): 34 to 36 s each on 16 vCPUs (AMD EPYC).", "Of these, the runs added for the analysis of the shells (methods run: r²SCAN+rVV10) used 9.6 vCPU-minutes.", "Of these, the runs added for the analysis of the Fermi level (methods run: r²SCAN+rVV10) used 9.1 vCPU-minutes.", "A calculation may also rest on runs that weren't added for it."]}}